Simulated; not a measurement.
{"formula": "Pt4AlSi3", "space_group": "Pm", "property": "optical response and colour of a metal", "method": {"name": "r²SCAN", "program": "dft", "known_error": "In our tests on 21 metals, its reflectance near 633 nm missed the measured one by 4 percentage points in the median, but by 19 to 28 in copper, TiN and AuAl₂, and in an earlier test by 38 in VN."}, "notes": ["The spectrum is that of independent particles, without local fields or spin–orbit coupling. The free electrons' damping isn't calculated, but taken as 0.1 eV. The transitions between bands are smeared by 0.1 eV, and their lifetimes, which would smooth peaks and dips, are left out.", "A reflectance is a flat surface's at normal incidence, and the colour is that of its mirror reflection in daylight. They and ε are means over polarisations. The film is free-standing and has that mean ε, and the sunlight is AM1.5G. The sphere is far smaller than the wavelength, and a value for a range is a mean over photon energy.", "The lowest plasmon is taken as the first energy at which ε₁ rises through zero with an ε₂ under 2, or under 5 if that zero is sharp. The strongest peak of energy loss can lie far higher. Over 8 eV ε₁ often grazes zero, so the plasmon can be many eV wide, and another zero could have counted. Its energy hasn't been tested against measurement."], "structure": {"cell": {"a": 5.579, "b": 3.603, "c": 6.026, "beta": 90.29}, "sites": [["Pt", "1a", 0, 0, 0], ["Pt", "1a", 0.4956, 0, 0.9005], ["Pt", "1b", -0.0022, 0.5, 0.3807], ["Pt", "1b", 0.4891, 0.5, 0.5045], ["Al", "1a", 0.8147, 0, 0.61], ["Si", "1a", 0.316, 0, 0.281], ["Si", "1b", 0.1676, 0.5, 0.7726], ["Si", "1b", 0.6761, 0.5, 0.1161]], "relaxed_in": "r²SCAN", "starting_structure": "a guess, made by putting other elements into another crystal's structure, and relaxing or resizing it with learned potentials"}, "values": {"unscreened_plasma_energy_of_free_electrons_eV": 4.4, "least_unscreened_plasma_energy_over_polarisations_eV": 3.85, "polarisation_of_plasmon_and_onset": "in the direction in which the crystal conducts best", "lowest_plasmon_eV": 19.83, "interband_onset_eV": null, "reflectance_percent": {"450 nm": 47, "550 nm": 44, "633 nm": 44, "650 nm": 44}, "permittivity_at_633_nm": {"ε1": 11, "ε2": 15}, "interband_ε2": {"0.5 eV": 21, "0.75 eV": 8.3, "1 eV": 5.6, "1.25 eV": 8.0, "1.5 eV": 10, "2 eV": 15, "3 eV": 18, "5 eV": 11}, "colour_CIELAB": {"L*": 72, "a*": 1, "b*": -3, "C*": 3}, "sunlight_absorbed_by_an_opaque_piece_percent": 52, "daylight_through_a_10_nm_film_percent": 27, "width_of_hyperbolic_range_eV": 0.04, "absorption_of_a_small_sphere_in_water_um2_per_um3": {"400 to 700 nm": 9.9, "700 to 1350 nm": 6.6}, "mean_interband_ε2_from_800_to_2500_nm": 8.9}, "ground_state": {"method": "r²SCAN", "program": "dft", "energy_above_hull_meV_per_atom": 0, "magnetic_order": "none"}, "notes_on_the_results": {"notes": ["The free electrons' plasma energy is 4.40 eV (5.0 along b, 4.3 at 24° from a and 3.8 at 24° from c). The plasmon is given for light polarised in the direction in which the crystal conducts best. That polarisation's ε₁ first rises through zero at 1.30 eV, but with an ε₂ of 9.5 that is too damped to count as a plasmon. The lowest zero that is sharp, or has little loss, is the plasmon at 19.83 eV.", "Up to 8 eV, the mean ε₂ of the transitions between bands has a local peak of 19 at 2.9 eV. For light polarised in the direction in which the crystal conducts best, the ε₂ of the transitions between bands is already over 1 at 0.3 eV, the lowest energy that is looked at, so no onset is given. A clear window, in which it stays under 1 just above the plasmon, is looked for only where the plasmon lies under 5 eV.", "At 633 nm, depending on the polarisation, the reflectance runs from 41 to 46%, a contrast of 5 points.", "Between 0.5 and 5 eV, a small sphere of it in water absorbs with its most prominent peak at 0.92 eV, where its cross-section for each volume is 9.3 μm² per μm³ and ε is −4.1 + 6.5i for the polarisation that absorbs most. By 5 eV that cross-section has risen further, to 44. The sphere's plasmon needs ε₁ near −3.5 and a small ε₂.", "From 4.85 eV to 7.46 eV, ε₁ is negative for one polarisation and positive for another, and that is the widest of several such stretches. But to count as hyperbolic it has to be larger in size than ε₂ in both, and no such range is 0.05 eV wide. Within that stretch it comes nearest at 6.02 eV, where ε is −1.3 + 9.1i along c and 1.1 + 7.5i along b."]}, "run_times": {"this_property": ["r²SCAN single point with independent-particle optics (8 atoms, 480 k-points, 240-point k-mesh for the optics, 103 bands, k·p interpolation between the k-points): 1.7 min on 4 vCPUs (AMD EPYC)."]}}